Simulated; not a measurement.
{"material": "amorphous Si₀.₉Al₀.₁O₁.₆₇N₀.₁₉ on 4H-SiC", "family": "amorphous insulators on GaN and silicon carbide", "design": {"channel": "4H-SiC", "host": "Si", "guest": "Al", "share": 0.1, "nitrogen": 0.1}, "what": "one periodic stack of amorphous Si₀.₉Al₀.₁O₁.₆₇N₀.₁₉ and 4H-SiC(0001), with two interfaces", "formula": "Al4C120H24N8O76Si155", "method": "Quenched from the melt with the learned potential PET-MAD, and partly relaxed in r²SCAN with the channel's inner planes held. The barriers use this stack's line-up, HSE06 edges for the channel, and dielectric-dependent PBE0 edges for the vibrating glass. The channel is two mirrored halves, whose backs are capped with hydrogen and face each other across a gap.", "check_against_measurements": {"summary": "Barriers for holes were compared with 18 photoemission values from three groups, mostly of simple oxides on GaN. A change of insulator within one group's values was 0.63 eV off, against 1.03 eV for predicting no change, but among the metal oxides alone it was hardly better than predicting no change. Barriers for electrons failed the same check (1.6 eV off, no better than no change), and oxynitrides, the interface's own dipole and the other properties are unchecked.", "properties": {"barrier for holes": {"bar": "missed, with an error in a change of 0.63 eV, where 0.5 was allowed and predicting no change gives 1.03", "least_change_taken_as_resolved": "0.65 eV"}}, "failed": {"barrier for electrons": "an error in a change of 1.63 eV, against a bar of 0.50 and 1.60 for predicting no change"}}, "known_limit": "Against 12 measured cases on GaN and SiC, ten of this method's conduction edges were within about 0.8 eV, as often high as low. MgO's was about 3 eV too low, and that of an oxide of Al and Ti 1.5 eV too high. So a change in the barrier for electrons between insulators was no better than predicting none.", "caveats": ["By our own rule, a cell is partly crystallised if its cations' strongest Bragg peak is over half a perfect crystal's. Glassy ones have 0.15 to 0.4 of it, and some lie between.", "The hybrid's gaps of these glasses can miss those of real films by about 2 eV either way. Silica's is 9.9 eV against a measured 8.9 (Afanas'ev and Stesmans, 2000), and MgO's barriers on GaN are 2.3 eV for holes and 0.1 for electrons, against a measured 1.2 and 2.8 (Supardan and colleagues, 2019)."], "against_photoemission": "This very pair wasn't compared. In the check's SiO₂ on 4H-SiC, the insulator's conduction edge over the channel's valence edge is 0.13 eV above one group's measured value, and the barrier for holes is 0.88 eV above one group's measured value. Nitrogen moves the valence edge, and this design may miss by another amount.", "quench_ps": 13.8, "partly_crystallised": false, "strongest_bragg_peak_of_the_cations": 0.245, "barriers_ev": {"electrons": 2.901, "holes": 2.049}, "r2scan_gap_at_one_k_point_ev": 2.408, "largest_force_left_ev_angstrom": 0.052, "structure_from_learned_potential": {"lattice_angstrom": [[9.228, 5.328, 0.0], [-9.228, 5.328, 0.0], [0.0, 0.0, 46.477]], "sites_fractional": [["Si", 0.9971, 0.4928, 0.5928], ["Si", 0.1661, 0.8309, 0.5914], ["Si", 0.0021, 0.0115, 0.5947], ["Si", 0.1782, 0.348, 0.5919], ["Si", 0.3368, 0.6756, 0.5897], ["Si", 0.3314, 0.166, 0.5879], ["Si", 0.501, 0.5044, 0.5831], ["Si", 0.6656, 0.8383, 0.588], ["Si", 0.4938, 0.0022, 0.5878], ["Si", 0.6648, 0.3352, 0.5892], ["Si", 0.8281, 0.6693, 0.5911], ["Si", 0.8305, 0.166, 0.5878], ["C", 0.1626, 0.6618, 0.5769], ["C", 0.3273, 0.9997, 0.5746], ["C", 0.1666, 0.1739, 0.5782], ["C", 0.3369, 0.508, 0.5755], ["C", 0.5006, 0.8386, 0.5749], ["C", 0.4993, 0.3359, 0.5754], ["C", 0.6664, 0.6701, 0.5748], ["C", 0.8356, 0.0018, 0.5764], ["C", 0.6643, 0.1697, 0.5755], ["C", 0.8345, 0.5032, 0.5783], ["C", 0.9983, 0.8386, 0.5798], ["C", 0.0039, 0.3343, 0.5771], ["Si", 0.1652, 0.6653, 0.5362], ["Si", 0.3315, 0.9991, 0.5349], ["Si", 0.165, 0.1671, 0.5363], ["Si", 0.3331, 0.5012, 0.5346], ["Si", 0.4998, 0.8343, 0.5349], ["Si", 0.5, 0.3334, 0.5344], ["Si", 0.6669, 0.6673, 0.5343], ["Si", 0.8347, 0.0004, 0.5356], ["Si", 0.6662, 0.1672, 0.5351], ["Si", 0.835, 0.5012, 0.5363], ["Si", 0.0, 0.835, 0.5371], ["Si", 0.0016, 0.3341, 0.536], ["C", 0.1667, 0.5, 0.522], ["C", 0.3333, 0.8333, 0.522], ["C", 0.1667, 1.0, 0.522], ["C", 0.3333, 0.3333, 0.522], ["C", 0.5, 0.6667, 0.522], ["C", 0.5, 0.1667, 0.522], ["C", 0.6667, 0.5, 0.522], ["C", 0.8333, 0.8333, 0.522], ["C", 0.6667, 1.0, 0.522], ["C", 0.8333, 0.3333, 0.522], ["C", 0.0, 0.6667, 0.522], ["C", 0.0, 0.1667, 0.522], ["Si", 0.1667, 0.5, 0.4813], ["Si", 0.3333, 0.8333, 0.4813], ["Si", 0.1667, 1.0, 0.4813], ["Si", 0.3333, 0.3333, 0.4813], ["Si", 0.5, 0.6667, 0.4813], ["Si", 0.5, 0.1667, 0.4813], ["Si", 0.6667, 0.5, 0.4813], ["Si", 0.8333, 0.8333, 0.4813], ["Si", 0.6667, 1.0, 0.4813], ["Si", 0.8333, 0.3333, 0.4813], ["Si", 0.0, 0.6667, 0.4813], ["Si", 0.0, 0.1667, 0.4813], ["C", 0.1667, 0.6667, 0.4677], ["C", 0.3333, 0.0, 0.4677], ["C", 0.1667, 0.1667, 0.4677], ["C", 0.3333, 0.5, 0.4677], ["C", 0.5, 0.8333, 0.4677], ["C", 0.5, 0.3333, 0.4677], ["C", 0.6667, 0.6667, 0.4677], ["C", 0.8333, 0.0, 0.4677], ["C", 0.6667, 0.1667, 0.4677], ["C", 0.8333, 0.5, 0.4677], ["C", 0.0, 0.8333, 0.4677], ["C", 0.0, 0.3333, 0.4677], ["Si", 0.1667, 0.6667, 0.4271], ["Si", 0.3333, 0.0, 0.4271], ["Si", 0.1667, 0.1667, 0.4271], ["Si", 0.3333, 0.5, 0.4271], ["Si", 0.5, 0.8333, 0.4271], ["Si", 0.5, 0.3333, 0.4271], ["Si", 0.6667, 0.6667, 0.4271], ["Si", 0.8333, 0.0, 0.4271], ["Si", 0.6667, 0.1667, 0.4271], ["Si", 0.8333, 0.5, 0.4271], ["Si", 0.0, 0.8333, 0.4271], ["Si", 0.0, 0.3333, 0.4271], ["C", 1.0, 0.5, 0.4137], ["C", 0.1667, 0.8333, 0.4137], ["C", 0.0, 0.0, 0.4137], ["C", 0.1667, 0.3333, 0.4137], ["C", 0.3333, 0.6667, 0.4137], ["C", 0.3333, 0.1667, 0.4137], ["C", 0.5, 0.5, 0.4137], ["C", 0.6667, 0.8333, 0.4137], ["C", 0.5, 1.0, 0.4137], ["C", 0.6667, 0.3333, 0.4137], ["C", 0.8333, 0.6667, 0.4137], ["C", 0.8333, 0.1667, 0.4137], ["Si", 1.0, 0.5, 0.3729], ["Si", 0.1667, 0.8333, 0.3729], ["Si", 0.0, 0.0, 0.3729], ["Si", 0.1667, 0.3333, 0.3729], ["Si", 0.3333, 0.6667, 0.3729], ["Si", 0.3333, 0.1667, 0.3729], ["Si", 0.5, 0.5, 0.3729], ["Si", 0.6667, 0.8333, 0.3729], ["Si", 0.5, 1.0, 0.3729], ["Si", 0.6667, 0.3333, 0.3729], ["Si", 0.8333, 0.6667, 0.3729], ["Si", 0.8333, 0.1667, 0.3729], ["C", 0.1667, 0.6667, 0.3594], ["C", 0.3333, 0.0, 0.3594], ["C", 0.1667, 0.1667, 0.3594], ["C", 0.3333, 0.5, 0.3594], ["C", 0.5, 0.8333, 0.3594], ["C", 0.5, 0.3333, 0.3594], ["C", 0.6667, 0.6667, 0.3594], ["C", 0.8333, 0.0, 0.3594], ["C", 0.6667, 0.1667, 0.3594], ["C", 0.8333, 0.5, 0.3594], ["C", 0.0, 0.8333, 0.3594], ["C", 0.0, 0.3333, 0.3594], ["H", 0.1667, 0.6667, 0.3363], ["H", 0.3333, 0.0, 0.3363], ["H", 0.1667, 0.1667, 0.3363], ["H", 0.3333, 0.5, 0.3363], ["H", 0.5, 0.8333, 0.3363], ["H", 0.5, 0.3333, 0.3363], ["H", 0.6667, 0.6667, 0.3363], ["H", 0.8333, 0.0, 0.3363], ["H", 0.6667, 0.1667, 0.3363], ["H", 0.8333, 0.5, 0.3363], ["H", 0.0, 0.8333, 0.3363], ["H", 0.0, 0.3333, 0.3363], ["Si", 0.9992, 0.5007, 0.002], ["Si", 0.1672, 0.8345, 0.001], ["Si", 0.9878, 0.989, 0.9998], ["Si", 0.1724, 0.3366, 0.0017], ["Si", 0.3329, 0.6655, 0.9942], ["Si", 0.3357, 0.1661, 0.9996], ["Si", 0.5067, 0.5055, 0.0005], ["Si", 0.6644, 0.8402, 0.9995], ["Si", 0.4994, 0.0009, 0.0003], ["Si", 0.6682, 0.3343, 0.0008], ["Si", 0.8357, 0.6643, 0.0024], ["Si", 0.8449, 0.1709, 0.9989], ["C", 0.1703, 0.6676, 0.0121], ["C", 0.3338, 0.0012, 0.0142], ["C", 0.1632, 0.1608, 0.0115], ["C", 0.3385, 0.5054, 0.0125], ["C", 0.4941, 0.8305, 0.012], ["C", 0.5, 0.3341, 0.0134], ["C", 0.6709, 0.6733, 0.0134], ["C", 0.8321, 0.0009, 0.0142], ["C", 0.6717, 0.1672, 0.0123], ["C", 0.8321, 0.4983, 0.0152], ["C", 0.0006, 0.8329, 0.0144], ["C", 0.0044, 0.3361, 0.0143], ["Si", 0.1688, 0.6671, 0.0536], ["Si", 0.3335, 0.0003, 0.0545], ["Si", 0.1656, 0.1648, 0.0536], ["Si", 0.3345, 0.5024, 0.0537], ["Si", 0.4978, 0.8318, 0.0534], ["Si", 0.4998, 0.3333, 0.0542], ["Si", 0.6673, 0.6682, 0.0542], ["Si", 0.8331, 0.0002, 0.0544], ["Si", 0.6679, 0.1665, 0.0537], ["Si", 0.8328, 0.4994, 0.0551], ["Si", 0.0002, 0.8338, 0.0548], ["Si", 0.0002, 0.3334, 0.0545], ["C", 0.1667, 0.5, 0.0676], ["C", 0.3333, 0.8333, 0.0676], ["C", 0.1667, 1.0, 0.0676], ["C", 0.3333, 0.3333, 0.0676], ["C", 0.5, 0.6667, 0.0676], ["C", 0.5, 0.1667, 0.0676], ["C", 0.6667, 0.5, 0.0676], ["C", 0.8333, 0.8333, 0.0676], ["C", 0.6667, 1.0, 0.0676], ["C", 0.8333, 0.3333, 0.0676], ["C", 0.0, 0.6667, 0.0676], ["C", 0.0, 0.1667, 0.0676], ["Si", 0.1667, 0.5, 0.1083], ["Si", 0.3333, 0.8333, 0.1083], ["Si", 0.1667, 1.0, 0.1083], ["Si", 0.3333, 0.3333, 0.1083], ["Si", 0.5, 0.6667, 0.1083], ["Si", 0.5, 0.1667, 0.1083], ["Si", 0.6667, 0.5, 0.1083], ["Si", 0.8333, 0.8333, 0.1083], ["Si", 0.6667, 1.0, 0.1083], ["Si", 0.8333, 0.3333, 0.1083], ["Si", 0.0, 0.6667, 0.1083], ["Si", 0.0, 0.1667, 0.1083], ["C", 0.1667, 0.6667, 0.1219], ["C", 0.3333, 0.0, 0.1219], ["C", 0.1667, 0.1667, 0.1219], ["C", 0.3333, 0.5, 0.1219], ["C", 0.5, 0.8333, 0.1219], ["C", 0.5, 0.3333, 0.1219], ["C", 0.6667, 0.6667, 0.1219], ["C", 0.8333, 0.0, 0.1219], ["C", 0.6667, 0.1667, 0.1219], ["C", 0.8333, 0.5, 0.1219], ["C", 0.0, 0.8333, 0.1219], ["C", 0.0, 0.3333, 0.1219], ["Si", 0.1667, 0.6667, 0.1625], ["Si", 0.3333, 0.0, 0.1625], ["Si", 0.1667, 0.1667, 0.1625], ["Si", 0.3333, 0.5, 0.1625], ["Si", 0.5, 0.8333, 0.1625], ["Si", 0.5, 0.3333, 0.1625], ["Si", 0.6667, 0.6667, 0.1625], ["Si", 0.8333, 0.0, 0.1625], ["Si", 0.6667, 0.1667, 0.1625], ["Si", 0.8333, 0.5, 0.1625], ["Si", 0.0, 0.8333, 0.1625], ["Si", 0.0, 0.3333, 0.1625], ["C", 1.0, 0.5, 0.176], ["C", 0.1667, 0.8333, 0.176], ["C", 0.0, 0.0, 0.176], ["C", 0.1667, 0.3333, 0.176], ["C", 0.3333, 0.6667, 0.176], ["C", 0.3333, 0.1667, 0.176], ["C", 0.5, 0.5, 0.176], ["C", 0.6667, 0.8333, 0.176], ["C", 0.5, 1.0, 0.176], ["C", 0.6667, 0.3333, 0.176], ["C", 0.8333, 0.6667, 0.176], ["C", 0.8333, 0.1667, 0.176], ["Si", 1.0, 0.5, 0.2167], ["Si", 0.1667, 0.8333, 0.2167], ["Si", 0.0, 0.0, 0.2167], ["Si", 0.1667, 0.3333, 0.2167], ["Si", 0.3333, 0.6667, 0.2167], ["Si", 0.3333, 0.1667, 0.2167], ["Si", 0.5, 0.5, 0.2167], ["Si", 0.6667, 0.8333, 0.2167], ["Si", 0.5, 1.0, 0.2167], ["Si", 0.6667, 0.3333, 0.2167], ["Si", 0.8333, 0.6667, 0.2167], ["Si", 0.8333, 0.1667, 0.2167], ["C", 0.1667, 0.6667, 0.2303], ["C", 0.3333, 0.0, 0.2303], ["C", 0.1667, 0.1667, 0.2303], ["C", 0.3333, 0.5, 0.2303], ["C", 0.5, 0.8333, 0.2303], ["C", 0.5, 0.3333, 0.2303], ["C", 0.6667, 0.6667, 0.2303], ["C", 0.8333, 0.0, 0.2303], ["C", 0.6667, 0.1667, 0.2303], ["C", 0.8333, 0.5, 0.2303], ["C", 0.0, 0.8333, 0.2303], ["C", 0.0, 0.3333, 0.2303], ["H", 0.1667, 0.6667, 0.2533], ["H", 0.3333, 0.0, 0.2533], ["H", 0.1667, 0.1667, 0.2533], ["H", 0.3333, 0.5, 0.2533], ["H", 0.5, 0.8333, 0.2533], ["H", 0.5, 0.3333, 0.2533], ["H", 0.6667, 0.6667, 0.2533], ["H", 0.8333, 0.0, 0.2533], ["H", 0.6667, 0.1667, 0.2533], ["H", 0.8333, 0.5, 0.2533], ["H", 0.0, 0.8333, 0.2533], ["H", 0.0, 0.3333, 0.2533], ["O", 0.3019, 0.3259, 0.7593], ["O", 0.9785, 0.5839, 0.7607], ["Si", 0.5873, 0.12, 0.8356], ["Si", 0.1401, 0.8175, 0.6603], ["O", 0.9326, 0.9395, 0.964], ["O", 0.2125, 0.9919, 0.6656], ["O", 0.0368, 0.0426, 0.8686], ["O", 0.5989, 0.4435, 0.9192], ["O", 0.7288, 0.77, 0.6734], ["Si", 0.0001, 0.1229, 0.8937], ["O", 0.7877, 0.6068, 0.7196], ["O", 0.8155, 0.7222, 0.7737], ["O", 0.8346, 0.03, 0.9067], ["O", 0.1137, 0.458, 0.7871], ["O", 0.6547, 0.7647, 0.8157], ["Si", 0.4142, 0.0785, 0.9443], ["O", 0.9838, 0.4994, 0.9678], ["O", 0.9958, 0.24, 0.6644], ["Si", 0.068, 0.6739, 0.7325], ["O", 0.2478, 0.5741, 0.8937], ["Si", 0.667, 0.35, 0.9314], ["N", 0.3548, 0.6873, 0.6262], ["Si", 0.1007, 0.9941, 0.7221], ["O", 0.7291, 0.7269, 0.9284], ["O", 0.8296, 0.4271, 0.9195], ["O", 0.8193, 0.1581, 0.6222], ["Si", 0.8964, 0.2845, 0.646], ["O", 0.5292, 0.5223, 0.9661], ["O", 0.253, 0.0825, 0.7869], ["O", 0.7301, 0.4834, 0.6719], ["O", 0.7728, 0.9513, 0.7815], ["O", 0.4016, 0.9752, 0.7648], ["O", 0.5655, 0.5497, 0.7534], ["Si", 0.8059, 0.9006, 0.6979], ["O", 0.4899, 0.3524, 0.7145], ["Si", 0.1035, 0.3547, 0.8138], ["O", 0.2036, 0.4623, 0.8403], ["Si", 0.3186, 0.1536, 0.6557], ["Si", 0.1488, 0.8261, 0.9312], ["O", 0.5547, 0.18, 0.9224], ["Si", 0.5796, 0.5704, 0.9334], ["O", 0.4678, 0.9908, 0.6217], ["Si", 0.3412, 0.5461, 0.6457], ["O", 0.0117, 0.0404, 0.6306], ["O", 0.9366, 0.2815, 0.8255], ["O", 0.5053, 0.2587, 0.7621], ["Al", 0.4549, 0.1748, 0.7113], ["N", 0.9919, 0.0031, 0.6934], ["Al", 0.0467, 0.0606, 0.8318], ["O", 0.9882, 0.4707, 0.8672], ["O", 0.473, 0.7921, 0.7796], ["O", 0.328, 0.6606, 0.9575], ["Al", 0.4433, 0.9641, 0.8961], ["O", 0.2722, 0.0806, 0.718], ["O", 0.6591, 0.8652, 0.9651], ["Si", 0.8089, 0.8311, 0.7969], ["Al", 0.7937, 0.9979, 0.9434], ["Si", 0.0579, 0.5761, 0.7896], ["N", 0.3035, 0.963, 0.9188], ["Si", 0.8885, 0.3924, 0.8388], ["O", 0.3171, 0.5679, 0.68], ["Si", 0.8671, 0.597, 0.691], ["O", 0.0579, 0.2803, 0.8792], ["O", 0.9389, 0.5252, 0.8155], ["N", 0.2435, 0.7047, 0.7344], ["O", 0.0066, 0.8344, 0.9215], ["O", 0.6689, 0.342, 0.966], ["Si", 0.618, 0.8807, 0.7992], ["Si", 0.049, 0.2663, 0.9454], ["Si", 0.3355, 0.7999, 0.7664], ["O", 0.6465, 0.3342, 0.6237], ["O", 0.6711, 0.8293, 0.6227], ["Si", 0.5786, 0.965, 0.6952], ["O", 0.4868, 0.1443, 0.8131], ["Si", 0.8814, 0.7883, 0.9449], ["O", 0.9889, 0.5643, 0.7051], ["O", 0.2286, 0.2288, 0.6668], ["O", 0.0656, 0.0677, 0.75], ["Si", 0.0519, 0.1224, 0.6639], ["O", 0.4845, 0.2182, 0.6694], ["N", 0.2648, 0.7827, 0.6751], ["O", 0.4525, 0.5771, 0.9176], ["O", 0.1841, 0.3454, 0.967], ["O", 0.7531, 0.8189, 0.7283], ["N", 0.1216, 0.2106, 0.8059], ["O", 0.9722, 0.4428, 0.628], ["O", 0.3515, 0.1612, 0.964], ["Si", 0.4644, 0.3781, 0.7471], ["O", 0.5507, 0.0854, 0.7094], ["Si", 0.7278, 0.6722, 0.7436], ["O", 0.3464, 0.1795, 0.6222], ["Si", 0.3215, 0.7064, 0.7005], ["O", 0.1017, 0.6609, 0.9227], ["O", 0.9516, 0.8968, 0.816], ["Si", 0.3779, 0.8446, 0.6433], ["O", 0.1607, 0.8424, 0.9661], ["O", 0.5014, 0.0449, 0.8644], ["O", 0.7832, 0.6616, 0.6252], ["O", 0.6239, 0.006, 0.8198], ["O", 0.5058, 0.5569, 0.6401], ["Si", 0.4149, 0.1133, 0.7818], ["Si", 0.989, 0.4982, 0.9335], ["O", 0.749, 0.0144, 0.696], ["Si", 0.1803, 0.1745, 0.7744], ["O", 0.0605, 0.8246, 0.7286], ["Si", 0.6733, 0.7038, 0.6421], ["O", 0.0884, 0.1678, 0.9247], ["O", 0.5313, 0.9158, 0.6624], ["O", 0.8522, 0.6612, 0.9673], ["O", 0.9718, 0.734, 0.6703], ["O", 0.4849, 0.0078, 0.9655], ["O", 0.0505, 0.3928, 0.9261], ["O", 0.4592, 0.8244, 0.91], ["N", 0.8829, 0.1718, 0.9626], ["O", 0.7174, 0.2843, 0.8439], ["Si", 0.1313, 0.4512, 0.8722], ["O", 0.2238, 0.3993, 0.6262], ["Si", 0.3621, 0.6598, 0.9207], ["Si", 0.6556, 0.3255, 0.6579], ["O", 0.7656, 0.269, 0.6662], ["O", 0.206, 0.7349, 0.7909], ["O", 0.4884, 0.8073, 0.7115], ["N", 0.1869, 0.816, 0.6262]]}, "structure_after_r2scan": {"lattice_angstrom": [[9.228, 5.328, 0.0], [-9.228, 5.328, 0.0], [0.0, 0.0, 46.477]], "sites_fractional": [["Si", 0.9975, 0.4889, 0.5928], ["Si", 0.168, 0.8281, 0.5914], ["Si", 0.0031, 0.0079, 0.5944], ["Si", 0.1778, 0.3433, 0.5909], ["Si", 0.3369, 0.6713, 0.5888], ["Si", 0.3334, 0.1644, 0.5885], ["Si", 0.5022, 0.5055, 0.5883], ["Si", 0.6679, 0.8362, 0.5879], ["Si", 0.4951, 0.9989, 0.5877], ["Si", 0.6643, 0.3316, 0.5892], ["Si", 0.8302, 0.6666, 0.5902], ["Si", 0.8312, 0.1632, 0.5876], ["C", 0.163, 0.6596, 0.5768], ["C", 0.3291, 0.9983, 0.5748], ["C", 0.1677, 0.1704, 0.578], ["C", 0.3383, 0.5049, 0.5755], ["C", 0.5022, 0.836, 0.5747], ["C", 0.5, 0.3363, 0.5765], ["C", 0.6667, 0.6673, 0.5751], ["C", 0.8369, 1.0, 0.5762], ["C", 0.6651, 0.167, 0.5755], ["C", 0.8351, 0.4999, 0.5782], ["C", 0.0004, 0.8362, 0.5796], ["C", 0.0038, 0.3314, 0.5767], ["Si", 0.1651, 0.6645, 0.5361], ["Si", 0.3318, 0.999, 0.5351], ["Si", 0.1655, 0.1667, 0.5363], ["Si", 0.3342, 0.5008, 0.5351], ["Si", 0.5002, 0.8338, 0.5349], ["Si", 0.5, 0.3343, 0.5354], ["Si", 0.6661, 0.6663, 0.5349], ["Si", 0.8348, 0.9999, 0.5356], ["Si", 0.666, 0.1666, 0.5352], ["Si", 0.8348, 0.5004, 0.5363], ["Si", 0.0004, 0.8347, 0.537], ["Si", 0.0016, 0.3337, 0.5359], ["C", 0.1667, 0.5, 0.522], ["C", 0.3333, 0.8333, 0.522], ["C", 0.1667, 1.0, 0.522], ["C", 0.3333, 0.3333, 0.522], ["C", 0.5, 0.6667, 0.522], ["C", 0.5, 0.1667, 0.522], ["C", 0.6667, 0.5, 0.522], ["C", 0.8333, 0.8333, 0.522], ["C", 0.6667, 1.0, 0.522], ["C", 0.8333, 0.3333, 0.522], ["C", 0.0, 0.6667, 0.522], ["C", 0.0, 0.1667, 0.522], ["Si", 0.1667, 0.5, 0.4813], ["Si", 0.3333, 0.8333, 0.4813], ["Si", 0.1667, 1.0, 0.4813], ["Si", 0.3333, 0.3333, 0.4813], ["Si", 0.5, 0.6667, 0.4813], ["Si", 0.5, 0.1667, 0.4813], ["Si", 0.6667, 0.5, 0.4813], ["Si", 0.8333, 0.8333, 0.4813], ["Si", 0.6667, 1.0, 0.4813], ["Si", 0.8333, 0.3333, 0.4813], ["Si", 0.0, 0.6667, 0.4813], ["Si", 0.0, 0.1667, 0.4813], ["C", 0.1667, 0.6667, 0.4677], ["C", 0.3333, 0.0, 0.4677], ["C", 0.1667, 0.1667, 0.4677], ["C", 0.3333, 0.5, 0.4677], ["C", 0.5, 0.8333, 0.4677], ["C", 0.5, 0.3333, 0.4677], ["C", 0.6667, 0.6667, 0.4677], ["C", 0.8333, 0.0, 0.4677], ["C", 0.6667, 0.1667, 0.4677], ["C", 0.8333, 0.5, 0.4677], ["C", 0.0, 0.8333, 0.4677], ["C", 0.0, 0.3333, 0.4677], ["Si", 0.1667, 0.6667, 0.4271], ["Si", 0.3333, 0.0, 0.4271], ["Si", 0.1667, 0.1667, 0.4271], ["Si", 0.3333, 0.5, 0.4271], ["Si", 0.5, 0.8333, 0.4271], ["Si", 0.5, 0.3333, 0.4271], ["Si", 0.6667, 0.6667, 0.4271], ["Si", 0.8333, 0.0, 0.4271], ["Si", 0.6667, 0.1667, 0.4271], ["Si", 0.8333, 0.5, 0.4271], ["Si", 0.0, 0.8333, 0.4271], ["Si", 0.0, 0.3333, 0.4271], ["C", 1.0, 0.5, 0.4137], ["C", 0.1667, 0.8333, 0.4137], ["C", 0.0, 0.0, 0.4137], ["C", 0.1667, 0.3333, 0.4137], ["C", 0.3333, 0.6667, 0.4137], ["C", 0.3333, 0.1667, 0.4137], ["C", 0.5, 0.5, 0.4137], ["C", 0.6667, 0.8333, 0.4137], ["C", 0.5, 1.0, 0.4137], ["C", 0.6667, 0.3333, 0.4137], ["C", 0.8333, 0.6667, 0.4137], ["C", 0.8333, 0.1667, 0.4137], ["Si", 1.0, 0.5, 0.3729], ["Si", 0.1667, 0.8333, 0.3729], ["Si", 0.0, 0.0, 0.3729], ["Si", 0.1667, 0.3333, 0.3729], ["Si", 0.3333, 0.6667, 0.3729], ["Si", 0.3333, 0.1667, 0.3729], ["Si", 0.5, 0.5, 0.3729], ["Si", 0.6667, 0.8333, 0.3729], ["Si", 0.5, 1.0, 0.3729], ["Si", 0.6667, 0.3333, 0.3729], ["Si", 0.8333, 0.6667, 0.3729], ["Si", 0.8333, 0.1667, 0.3729], ["C", 0.1667, 0.6667, 0.3594], ["C", 0.3333, 0.0, 0.3594], ["C", 0.1667, 0.1667, 0.3594], ["C", 0.3333, 0.5, 0.3594], ["C", 0.5, 0.8333, 0.3594], ["C", 0.5, 0.3333, 0.3594], ["C", 0.6667, 0.6667, 0.3594], ["C", 0.8333, 0.0, 0.3594], ["C", 0.6667, 0.1667, 0.3594], ["C", 0.8333, 0.5, 0.3594], ["C", 0.0, 0.8333, 0.3594], ["C", 0.0, 0.3333, 0.3594], ["H", 0.1667, 0.6667, 0.3363], ["H", 0.3333, 0.0, 0.3363], ["H", 0.1667, 0.1667, 0.3363], ["H", 0.3333, 0.5, 0.3363], ["H", 0.5, 0.8333, 0.3363], ["H", 0.5, 0.3333, 0.3363], ["H", 0.6667, 0.6667, 0.3363], ["H", 0.8333, 0.0, 0.3363], ["H", 0.6667, 0.1667, 0.3363], ["H", 0.8333, 0.5, 0.3363], ["H", 0.0, 0.8333, 0.3363], ["H", 0.0, 0.3333, 0.3363], ["Si", 0.9976, 0.498, 0.0016], ["Si", 0.1654, 0.832, 0.0009], ["Si", 0.9865, 0.9867, 0.9998], ["Si", 0.1705, 0.3345, 0.0014], ["Si", 0.331, 0.6627, 0.9942], ["Si", 0.3346, 0.1639, 0.9993], ["Si", 0.5048, 0.5028, 0.0004], ["Si", 0.6625, 0.8375, 0.9997], ["Si", 0.4976, 0.9985, 0.0001], ["Si", 0.6668, 0.332, 0.0006], ["Si", 0.8339, 0.6618, 0.0024], ["Si", 0.8433, 0.1681, 0.9988], ["C", 0.1683, 0.6653, 0.012], ["C", 0.3322, 0.9989, 0.014], ["C", 0.1624, 0.1593, 0.0113], ["C", 0.337, 0.5027, 0.0125], ["C", 0.4926, 0.8286, 0.0121], ["C", 0.499, 0.3322, 0.0133], ["C", 0.6692, 0.6706, 0.0134], ["C", 0.8309, 0.9985, 0.0143], ["C", 0.6699, 0.165, 0.0121], ["C", 0.831, 0.496, 0.015], ["C", 0.9993, 0.8307, 0.0144], ["C", 0.0031, 0.3343, 0.0143], ["Si", 0.1684, 0.6666, 0.0535], ["Si", 0.3331, 0.9999, 0.0543], ["Si", 0.1654, 0.1643, 0.0535], ["Si", 0.3342, 0.502, 0.0536], ["Si", 0.4974, 0.8314, 0.0533], ["Si", 0.4995, 0.3329, 0.054], ["Si", 0.6671, 0.668, 0.0541], ["Si", 0.8328, 0.9998, 0.0543], ["Si", 0.6677, 0.1661, 0.0535], ["Si", 0.8325, 0.4989, 0.0549], ["Si", 0.9999, 0.8334, 0.0546], ["Si", 1.0, 0.3331, 0.0544], ["C", 0.1667, 0.5, 0.0676], ["C", 0.3333, 0.8333, 0.0676], ["C", 0.1667, 1.0, 0.0676], ["C", 0.3333, 0.3333, 0.0676], ["C", 0.5, 0.6667, 0.0676], ["C", 0.5, 0.1667, 0.0676], ["C", 0.6667, 0.5, 0.0676], ["C", 0.8333, 0.8333, 0.0676], ["C", 0.6667, 1.0, 0.0676], ["C", 0.8333, 0.3333, 0.0676], ["C", 0.0, 0.6667, 0.0676], ["C", 0.0, 0.1667, 0.0676], ["Si", 0.1667, 0.5, 0.1083], ["Si", 0.3333, 0.8333, 0.1083], ["Si", 0.1667, 1.0, 0.1083], ["Si", 0.3333, 0.3333, 0.1083], ["Si", 0.5, 0.6667, 0.1083], ["Si", 0.5, 0.1667, 0.1083], ["Si", 0.6667, 0.5, 0.1083], ["Si", 0.8333, 0.8333, 0.1083], ["Si", 0.6667, 1.0, 0.1083], ["Si", 0.8333, 0.3333, 0.1083], ["Si", 0.0, 0.6667, 0.1083], ["Si", 0.0, 0.1667, 0.1083], ["C", 0.1667, 0.6667, 0.1219], ["C", 0.3333, 0.0, 0.1219], ["C", 0.1667, 0.1667, 0.1219], ["C", 0.3333, 0.5, 0.1219], ["C", 0.5, 0.8333, 0.1219], ["C", 0.5, 0.3333, 0.1219], ["C", 0.6667, 0.6667, 0.1219], ["C", 0.8333, 0.0, 0.1219], ["C", 0.6667, 0.1667, 0.1219], ["C", 0.8333, 0.5, 0.1219], ["C", 0.0, 0.8333, 0.1219], ["C", 0.0, 0.3333, 0.1219], ["Si", 0.1667, 0.6667, 0.1625], ["Si", 0.3333, 0.0, 0.1625], ["Si", 0.1667, 0.1667, 0.1625], ["Si", 0.3333, 0.5, 0.1625], ["Si", 0.5, 0.8333, 0.1625], ["Si", 0.5, 0.3333, 0.1625], ["Si", 0.6667, 0.6667, 0.1625], ["Si", 0.8333, 0.0, 0.1625], ["Si", 0.6667, 0.1667, 0.1625], ["Si", 0.8333, 0.5, 0.1625], ["Si", 0.0, 0.8333, 0.1625], ["Si", 0.0, 0.3333, 0.1625], ["C", 1.0, 0.5, 0.176], ["C", 0.1667, 0.8333, 0.176], ["C", 0.0, 0.0, 0.176], ["C", 0.1667, 0.3333, 0.176], ["C", 0.3333, 0.6667, 0.176], ["C", 0.3333, 0.1667, 0.176], ["C", 0.5, 0.5, 0.176], ["C", 0.6667, 0.8333, 0.176], ["C", 0.5, 1.0, 0.176], ["C", 0.6667, 0.3333, 0.176], ["C", 0.8333, 0.6667, 0.176], ["C", 0.8333, 0.1667, 0.176], ["Si", 1.0, 0.5, 0.2167], ["Si", 0.1667, 0.8333, 0.2167], ["Si", 0.0, 0.0, 0.2167], ["Si", 0.1667, 0.3333, 0.2167], ["Si", 0.3333, 0.6667, 0.2167], ["Si", 0.3333, 0.1667, 0.2167], ["Si", 0.5, 0.5, 0.2167], ["Si", 0.6667, 0.8333, 0.2167], ["Si", 0.5, 1.0, 0.2167], ["Si", 0.6667, 0.3333, 0.2167], ["Si", 0.8333, 0.6667, 0.2167], ["Si", 0.8333, 0.1667, 0.2167], ["C", 0.1667, 0.6667, 0.2303], ["C", 0.3333, 0.0, 0.2303], ["C", 0.1667, 0.1667, 0.2303], ["C", 0.3333, 0.5, 0.2303], ["C", 0.5, 0.8333, 0.2303], ["C", 0.5, 0.3333, 0.2303], ["C", 0.6667, 0.6667, 0.2303], ["C", 0.8333, 0.0, 0.2303], ["C", 0.6667, 0.1667, 0.2303], ["C", 0.8333, 0.5, 0.2303], ["C", 0.0, 0.8333, 0.2303], ["C", 0.0, 0.3333, 0.2303], ["H", 0.1667, 0.6667, 0.2533], ["H", 0.3333, 0.0, 0.2533], ["H", 0.1667, 0.1667, 0.2533], ["H", 0.3333, 0.5, 0.2533], ["H", 0.5, 0.8333, 0.2533], ["H", 0.5, 0.3333, 0.2533], ["H", 0.6667, 0.6667, 0.2533], ["H", 0.8333, 0.0, 0.2533], ["H", 0.6667, 0.1667, 0.2533], ["H", 0.8333, 0.5, 0.2533], ["H", 0.0, 0.8333, 0.2533], ["H", 0.0, 0.3333, 0.2533], ["O", 0.3051, 0.304, 0.7607], ["O", 0.9773, 0.5557, 0.7591], ["Si", 0.5829, 0.0935, 0.8345], ["Si", 0.1399, 0.8041, 0.6604], ["O", 0.9287, 0.933, 0.964], ["O", 0.2147, 0.9781, 0.6662], ["O", 0.0357, 0.0268, 0.8697], ["O", 0.5944, 0.4374, 0.9192], ["O", 0.719, 0.7479, 0.673], ["Si", 0.0009, 0.1114, 0.8944], ["O", 0.7893, 0.5865, 0.7197], ["O", 0.822, 0.7064, 0.7734], ["O", 0.8351, 0.0207, 0.9073], ["O", 0.112, 0.4282, 0.7862], ["O", 0.6517, 0.7338, 0.8153], ["Si", 0.4116, 0.0738, 0.9439], ["O", 0.9821, 0.4935, 0.9673], ["O", 0.9958, 0.2279, 0.6647], ["Si", 0.0675, 0.6503, 0.7314], ["O", 0.2432, 0.5634, 0.8932], ["Si", 0.6639, 0.3448, 0.9312], ["N", 0.3561, 0.6798, 0.6254], ["Si", 0.1006, 0.9736, 0.722], ["O", 0.7249, 0.721, 0.9286], ["O", 0.8267, 0.4229, 0.9192], ["O", 0.8226, 0.1531, 0.6221], ["Si", 0.8995, 0.277, 0.6462], ["O", 0.5256, 0.5183, 0.966], ["O", 0.2593, 0.0599, 0.7867], ["O", 0.7284, 0.4714, 0.6712], ["O", 0.7676, 0.9269, 0.7825], ["O", 0.3982, 0.9436, 0.7633], ["O", 0.5714, 0.5268, 0.7548], ["Si", 0.8028, 0.8803, 0.6977], ["O", 0.4829, 0.3393, 0.7133], ["Si", 0.107, 0.332, 0.8138], ["O", 0.2046, 0.4453, 0.8398], ["Si", 0.3189, 0.1408, 0.6565], ["Si", 0.1453, 0.8205, 0.9312], ["O", 0.552, 0.175, 0.922], ["Si", 0.5752, 0.5646, 0.9333], ["O", 0.4685, 0.9819, 0.6216], ["Si", 0.3396, 0.5357, 0.6435], ["O", 0.0122, 0.0314, 0.6305], ["O", 0.94, 0.2552, 0.8258], ["O", 0.4992, 0.224, 0.7567], ["Al", 0.4572, 0.1617, 0.7136], ["N", 0.9895, 0.9842, 0.6934], ["Al", 0.0436, 0.0397, 0.833], ["O", 0.9855, 0.4509, 0.866], ["O", 0.4691, 0.7616, 0.7795], ["O", 0.3241, 0.6553, 0.9574], ["Al", 0.4326, 0.9543, 0.895], ["O", 0.2718, 0.0624, 0.7181], ["O", 0.6561, 0.862, 0.9653], ["Si", 0.808, 0.8085, 0.7973], ["Al", 0.7927, 0.9919, 0.9439], ["Si", 0.0547, 0.545, 0.788], ["N", 0.2989, 0.9589, 0.9185], ["Si", 0.8869, 0.3644, 0.8379], ["O", 0.3301, 0.5575, 0.678], ["Si", 0.867, 0.5805, 0.6904], ["O", 0.0614, 0.2675, 0.8793], ["O", 0.9338, 0.4921, 0.8136], ["N", 0.2418, 0.6769, 0.7334], ["O", 0.002, 0.8266, 0.9215], ["O", 0.6671, 0.3378, 0.9657], ["Si", 0.6115, 0.8492, 0.7998], ["Si", 0.0461, 0.2609, 0.9452], ["Si", 0.3325, 0.7688, 0.7655], ["O", 0.6474, 0.3234, 0.6238], ["O", 0.6767, 0.8269, 0.6228], ["Si", 0.5786, 0.9518, 0.6951], ["O", 0.5075, 0.1308, 0.8085], ["Si", 0.8775, 0.7819, 0.9448], ["O", 0.9876, 0.5442, 0.7035], ["O", 0.2271, 0.2142, 0.6678], ["O", 0.0665, 0.044, 0.7508], ["Si", 0.0507, 0.109, 0.6642], ["O", 0.4854, 0.2048, 0.6696], ["N", 0.2609, 0.7625, 0.6747], ["O", 0.4484, 0.5716, 0.9175], ["O", 0.1807, 0.3443, 0.9667], ["O", 0.7501, 0.7961, 0.7279], ["N", 0.1271, 0.1877, 0.8068], ["O", 0.9748, 0.4361, 0.6282], ["O", 0.3507, 0.1577, 0.9638], ["Si", 0.4633, 0.3594, 0.7465], ["O", 0.5536, 0.0731, 0.7096], ["Si", 0.7308, 0.6523, 0.7437], ["O", 0.3427, 0.1695, 0.6229], ["Si", 0.3235, 0.6898, 0.6994], ["O", 0.1008, 0.6556, 0.9225], ["O", 0.9484, 0.8764, 0.817], ["Si", 0.3757, 0.8347, 0.6428], ["O", 0.1582, 0.8387, 0.966], ["O", 0.4813, 0.0277, 0.8622], ["O", 0.7914, 0.6578, 0.6248], ["O", 0.6112, 0.9673, 0.8219], ["O", 0.5087, 0.5456, 0.6317], ["Si", 0.417, 0.0855, 0.7792], ["Si", 0.9865, 0.4922, 0.933], ["O", 0.7474, 0.9951, 0.6956], ["Si", 0.1829, 0.1501, 0.7751], ["O", 0.0626, 0.8033, 0.7281], ["Si", 0.6795, 0.6979, 0.6403], ["O", 0.0885, 0.1611, 0.9254], ["O", 0.527, 0.9049, 0.6625], ["O", 0.8498, 0.6564, 0.9673], ["O", 0.9711, 0.7207, 0.6704], ["O", 0.4816, 0.003, 0.9651], ["O", 0.0444, 0.3841, 0.9252], ["O", 0.4504, 0.8167, 0.9093], ["N", 0.882, 0.1664, 0.9627], ["O", 0.7175, 0.2527, 0.8441], ["Si", 0.1313, 0.4372, 0.8716], ["O", 0.222, 0.3877, 0.6258], ["Si", 0.3561, 0.6523, 0.9205], ["Si", 0.6546, 0.3117, 0.6579], ["O", 0.7678, 0.2593, 0.6665], ["O", 0.2026, 0.704, 0.7899], ["O", 0.4884, 0.7933, 0.7111], ["N", 0.1894, 0.8078, 0.6263]]}, "definitions": "The barrier for holes is the channel's valence edge less the insulator's, and that for electrons is the insulator's conduction edge less the channel's. By our own rule, the glass's valence edge passes over one filled level for every 20 anions, which in oxides usually puts it 0.2 to 0.7 eV under the highest, and with nitrogen can put it further. Its conduction edge passes over up to as many empty levels that are spread over fewer than ten atoms.", "run_times": ["r²SCAN and HSE06 on the channel's crystal (8 atoms): 8 s on 16 vCPUs (Intel Xeon).", "melt, quench and vibrations of the glass with PET-MAD, 6 runs (117 atoms): 2,857 to 3,039 s each on 4 vCPUs (AMD EPYC).", "r²SCAN relaxation of the glass in the DFT code, 6 runs (117 atoms): 100 to 266 s each on 16 vCPUs (AMD EPYC, Intel Xeon).", "levels of the glass in the DFT code, once with HSE06 and twice with dielectric-dependent PBE0, 6 runs (117 atoms): 205 to 927 s each on 16 vCPUs (AMD EPYC, Intel Xeon).", "melt and quench of the insulator on the channel with PET-MAD, 10 runs (291 atoms): 1,005 to 1,940 s each on 16 vCPUs (AMD EPYC, Intel Xeon).", "r²SCAN relaxation of the stack in the DFT code, 10 runs (387 atoms): 140 to 249 s each on 16 vCPUs (AMD EPYC, Intel Xeon)."]}